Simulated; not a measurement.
{"formula": "Cs2MoI2Cl4", "space_group": "I4/mmm", "property": "magnetic ordering temperature, exchange couplings and magnons", "method": {"name": "r²SCAN+U+rVV10 (U = 2.7 eV on Mo) fit to collinear orders' energies, with a classical Monte Carlo", "program": "The DFT code and UppASD 6.0.2", "known_error": "On oxides and fluorides with a U it was mostly too low, and came within a quarter of the measured ordering temperature for 7 of 9 in our first test but only 1 of 11 in a second, where it gave 0.1 to 2 times the measured one, and it was far too high for a ferromagnetic iodide."}, "notes": ["The couplings are from the energies of collinear orders, with the relaxed crystal held. 10 runs were made, in cells of up to 36 atoms. The k-meshes have 60 to 108 points.", "The magnons are from linear spin-wave theory without anisotropy.", "The Curie–Weiss temperature is much rougher than an ordering temperature, and can have the wrong sign where couplings compete.", "A coupling's neighbours are the number of such pairs that an atom of its first site has, on average.", "With the same couplings, quantum spins S would have mean-field and Curie–Weiss temperatures (S + 1)/S times as large as these classical ones.", "With a U the couplings and magnons may still be too strong. Classical spins order too low, which can hide that in the temperature.", "The values leave out spin–orbit coupling.", "The remaining notes are on the crystal's structure and ground state.", "r²SCAN+U+rVV10 can choose the wrong magnetic order, or give one to a crystal that really has none."], "caution": "The crystal's structure or ground state is in some doubt; see the notes after the results.", "values": {"neel_temperature_K": 13, "mean_field_temperature_K": 17, "curie_weiss_temperature_K": -19, "model_keeps_the_order": true, "magnon_bandwidth_meV": 4.6, "fastest_magnon_speed_km_per_s": 3.3, "slowest_magnon_speed_km_per_s": 2.7, "mean_spins_with_what_they_induce_μB": {"Mo": 2.0}, "chief_couplings": [{"pair": "Mo–Mo", "distance_Å": 7.5, "neighbours": 8, "spins": "opposed", "J_meV": -0.58}, {"pair": "Mo–Mo", "distance_Å": 7.74, "neighbours": 4, "spins": "parallel", "J_meV": -0.01}, {"pair": "Mo–Mo", "distance_Å": 10.24, "neighbours": 2, "spins": "parallel", "J_meV": -0.08}]}, "structure": {"cell": {"a": 7.745, "c": 10.242}, "sites": [["Cs", "4d", 0, 0.5, 0.25], ["Mo", "2a", 0, 0, 0], ["I", "4e", 0, 0, 0.2742], ["Cl", "8h", 0.218, 0.218, 0]], "relaxed_in": "r²SCAN+U+rVV10 (U = 2.7 eV on Mo)", "starting_structure": "a calculated one from the Alexandria database"}, "ground_state": {"method": "r²SCAN+U+rVV10", "program": "dft", "energy_above_hull_meV_per_atom": 78, "magnetic_order": "antiferromagnetic"}, "notes_on_the_results": {"notes": ["They are fitted to E = −Σ J e·e over pairs of unit vectors, so a positive J favours parallel spins. There are 3 couplings, out to 10.2 Å, which take in those of longer bonds. The fit misses the energies by 0.00 meV per spin, where those energies span 4.6 meV per spin.", "All of one atom's couplings add up to: Mo +4.40 meV. In such a sum each counts as positive where it favours this order. In the model, parallel spins lie 4.6 meV per spin above this order, with the structure held.", "In the model this order is stable against every small turn, so no spiral, canting or other order lies lower.", "The remaining notes are on the crystal's structure and ground state.", "The gap in r²SCAN+U+rVV10 may be too narrow, but a U on Mo or W can also open a gap in a crystal that is really a metal."]}, "run_times": {"this_property": ["r²SCAN+U+rVV10 single point, 10 runs (spin-polarised): from 63 s (36 atoms, 72 k-points) to 3.6 min (36 atoms, 60 k-points) on 16 vCPUs (Intel Xeon), summing to 22 min.", "UppASD, classical Heisenberg Monte Carlo temperature scan with the model's ground state and spin waves (2 spins and 14 couplings per cell, supercells of some thousands of spins): 22 s on 16 vCPUs (AMD EPYC).", "Together these used 6.0 vCPU-hours."]}}